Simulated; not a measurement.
{"formula": "SrAg2ZrF8", "space_group": "Pmmm", "property": "effective masses", "method": {"name": "r²SCAN without spin–orbit coupling or phonons, as the bare bands' conductivity masses, averaged over each edge's carriers at 300 K", "program": "The DFT code and BoltzTraP2 26.3.1", "known_error": "We have no test on bands as narrow as its holes', whose masses depend strongly on the functional, and whose real carriers often hop as small polarons, while in our tests the electrons' masses of 12 semiconductors were 8% off HSE06's."}, "notes": ["A carrier's mass is the harmonic mean over directions.", "The distance to the next band is the least at one k-point, among the states within 0.1 eV of the edge.", "Values are capped at 50 mₑ. A heavier mass is only rough, and the interpolation's noise can make it far too light.", "Coordinates of k are in the reciprocal axes of the conventional cell.", "The remaining notes are on the crystal's structure and ground state.", "r²SCAN puts Cu's and Ag's filled d levels too high, so such a compound's gap is typically 1 to 2 eV too narrow, and can close."], "structure": {"cell": {"a": 3.824, "b": 5.863, "c": 7.816}, "sites": [["Ag", "2q", 0, 0, 0.2437], ["Sr", "1f", 0.5, 0.5, 0], ["Zr", "1h", 0.5, 0.5, 0.5], ["F", "2m", 0, 0.2518, 0], ["F", "2n", 0, 0.3037, 0.5], ["F", "4v", 0.5, 0.285, 0.2909]], "relaxed_in": "r²SCAN", "starting_structure": "a calculated one from the Alexandria database"}, "values": {"electron_mass_mₑ": 0.65, "electron_masses_by_direction_mₑ": {"along b": 0.57, "along c": 0.7, "along a": 0.71}, "electron_density_of_states_mass_mₑ": 0.64, "effective_density_of_conduction_states_at_300_K_per_cm3": 1.3e+19, "conduction_bottom_at": "Γ", "distance_to_the_next_conduction_band_eV": 0.61, "hole_mass_mₑ": 17, "hole_masses_by_direction_mₑ": {"along b": 7.1, "along c": "over 50", "along a": "over 50"}, "hole_density_of_states_mass_mₑ": 16, "effective_density_of_valence_states_at_300_K_per_cm3": 1.7e+21, "valence_top_at": "zone-boundary point k = (0.5, 0, 0.5)", "distance_to_the_next_valence_band_eV": 0.18}, "ground_state": {"method": "r²SCAN", "program": "dft", "energy_above_hull_meV_per_atom": 70, "magnetic_order": "none"}, "notes_on_the_results": {"notes": ["Holes, whose edge lies at the zone-boundary point k = (0.5, 0, 0.5): 7.09 mₑ along b, 52 along c and 58 along a, with a harmonic mean of 16.9. Their density-of-states mass, with all bands and valleys, is 16.5 mₑ. At the edge's own wavevector, the next band lies 0.32 eV lower. Among the states within 0.1 eV of the edge, that vertical distance falls to about 0.18 eV."]}, "run_times": {"this_property": ["r²SCAN single point with band energies, 2 runs (12 atoms, 48 k-points): 13 s (bands at 69 k-points) and 16 s (bands at 92 k-points) on 4 vCPUs (AMD EPYC).", "r²SCAN single point with band energies, 3 runs (12 atoms, 48 k-points): from 7 s (bands at 198 k-points) to 11 s (bands at 320 k-points) on 16 vCPUs (AMD EPYC), summing to 27 s.", "BoltzTraP2, band interpolation and Boltzmann transport (12 atoms, 6 bands, 319 irreducible k-points): 9 s on 4 vCPUs (AMD EPYC).", "Together these used 9.7 vCPU-minutes."]}}